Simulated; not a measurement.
{"formula": "AgZn2AlTe4", "space_group": "I-42m", "property": "piezoelectric response", "method": {"name": "r²SCAN+rVV10, from the Berry phases and stresses of strained cells, the Born charges and the vibrations at Γ, at 0 K, with the response to a field in r²SCAN", "program": "dft", "known_error": "In our tests of r²SCAN on three crystals like wurtzite, d₃₃ was 2 to 20% from the measured one, and a soft crystal's coefficients, or those whose electrons' and atoms' parts largely cancel, can be much further off."}, "notes": ["The coefficients are the independent ones of one domain, in Voigt's notation, with x along a and y in the plane of a and b. e is for a held strain, and d for a free crystal.", "The values leave out spin–orbit coupling.", "The remaining notes are on the crystal's structure and ground state.", "r²SCAN+rVV10 puts Cu's and Ag's filled d levels too high, so such a compound's gap is typically 0.6 to 1.1 eV too narrow, and can close.", "With spin–orbit coupling a gap in r²SCAN+rVV10 is usually too narrow, so it needn't be nearer the real one than the gap without."], "caution": "Some of these results are doubtful; see the notes after them.", "structure": {"cell": {"a": 6.202, "c": 12.132}, "sites": [["Ag", "2a", 0, 0, 0], ["Zn", "4d", 0, 0.5, 0.25], ["Al", "2b", 0, 0, 0.5], ["Te", "8i", 0.2405, 0.2405, 0.3718]], "relaxed_in": "r²SCAN+rVV10", "starting_structure": "a calculated one, made by putting other elements into a structure from the Materials Project or the Crystallography Open Database and relaxing it with the learned potential PET-OMat"}, "values": {"largest_longitudinal_e_C_per_m2": 0.0, "largest_longitudinal_d_pC_per_N": 0.1, "largest_shear_d_pC_per_N": 1.5, "size_of_hydrostatic_d_pC_per_N": 0.0, "largest_longitudinal_g_mV_m_per_N": 1.0, "largest_thickness_coupling_k2_percent": 0.0, "largest_shear_thickness_coupling_k2_percent": 0.0, "largest_clamped_film_e31f_C_per_m2": 0.04, "largest_harvesting_figure_GPa": 0.0, "e_C_per_m2": {"e14": -0.02, "e36": 0.04}, "d_pC_per_N": {"d14": -0.5, "d36": 1.5}, "elastic_constants_GPa": {"C11": 69.6, "C12": 41.6, "C13": 43.2, "C33": 68.4, "C44": 28.5, "C66": 28.2}}, "ground_state": {"method": "r²SCAN+rVV10", "program": "dft", "energy_above_hull_meV_per_atom": 5, "magnetic_order": "none"}, "notes_on_the_results": {"notes": ["The longitudinal e is largest in size along (x, y, z) = (0.58, 0.58, 0.58), at 0.00 C/m². Of that, +0.68 comes from the electrons with the atoms held, and −0.68 from the atoms' shifts.", "A plate's most nearly longitudinal thickness vibration has a coupling k² of under 0.1%, however the plate is cut. A shear thickness vibration's k² is under 0.1% in any cut.", "In a film that its substrate holds in the plane, the transverse coefficient e₃₁,f, which is the charge on its faces for a stretch in the plane, is up to 0.04 C/m² in size, with the film's normal along c. The harvesting figure e₃₁,f²/ε is under 0.1 GPa.", "In size, the largest longitudinal d is 0.1 pC/N, along (x, y, z) = (0.58, 0.58, 0.58). The largest voltage coefficient g of a plate with electrodes on its faces, which is d over the free crystal's permittivity, both along its normal, is 1.0 mV m/N, along (x, y, z) = (0.58, 0.58, 0.58). The largest shear coefficient of any cut is 1.5 pC/N in size, with the field along c, and the shear in the plane normal to the field. The crystal isn't polar, so an equal pressure on all sides gives no polarisation.", "No total e here reaches 0.1 C/m², and two programs' values can differ by 0.02 C/m², so e and the figures that follow from it are rough."]}, "run_times": {"this_property": ["r²SCAN+rVV10 finite-difference Γ-point phonons with their ground state (8 atoms, 75 k-points): 2.6 min on 16 vCPUs (AMD EPYC).", "r²SCAN DFPT permittivity and Born charges with their ground state (8 atoms, 75 k-points, 672-point k-mesh for the field's response in a reduced basis): 3.8 min on 16 vCPUs (AMD EPYC).", "r²SCAN+rVV10 single point with Berry-phase polarisation, 3 runs (8 atoms, 6×6×6 k-mesh): 62 to 80 s each on 4 vCPUs (AMD EPYC), summing to 3.7 min.", "r²SCAN+rVV10 single point with Berry-phase polarisation, 2 runs (8 atoms, 6×6×6 k-mesh): 30 to 38 s each on 16 vCPUs (AMD EPYC).", "Together these used 2.3 vCPU-hours."]}}